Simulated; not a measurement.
{"formula": "Zr10VBi5", "space_group": "I422", "property": "orbital make-up of the electronic states", "method": {"name": "r²SCAN, with Löwdin's projections of the states", "program": "our DFT code", "known_error": "In our tests on 61 crystals, our DFT code and VASP agreed within 0.05 eV on a centre and 1 point on a share nine times in ten, but another choice of orbitals often changes a share by 10 to 60% of itself, and typically moves a centre by 0.1 eV, or by 0.3 for an early metal's d and 0.7 for a metal's p."}, "notes": ["Our DFT code projects the states on free atoms' orbitals, made orthogonal by Löwdin's method, and our own script averages over energy, so counts and shares are approximate.", "A shell's centre is the mean energy of the middle 80% of its filled states, over all its element's atoms, and its marks are the means around their 10% and 90% points. Its count includes its share of the bonds, so a formally empty shell has one too.", "Energies are from the Fermi level, and states are counted down to −17 eV. A shell may have gaps between its marks, so its centre is a mean and needn't be a level. Weight in a distant band can pull a mark far out, and the centre too.", "Densities of states are of both spins, and are converged to about 5%, except beside narrow peaks and in dips. Those at the Fermi level are averaged over about 0.1 eV, so beside a steep edge they take in its tail.", "The rest of the states lies in shells that aren't named, such as most elements' outer s, or in no orbital, as between the atoms. Most metals' empty p shells aren't projected on, so their neighbours' counts and shares take in part of that weight.", "These states are calculated without spin–orbit coupling, which would split Bi 6p.", "The remaining notes are on the crystal's structure and ground state.", "r²SCAN can give a metal moments that are too large, or that the real one lacks, and can choose the wrong order."], "values": {"filled_shells": {"Zr 4d": {"electrons_per_atom": 3.2, "centre_eV": -1.61, "lower_mark_eV": -4.7, "upper_mark_eV": -0.3}, "V 3d": {"electrons_per_atom": 3.8, "centre_eV": -1.45, "lower_mark_eV": -2.9, "upper_mark_eV": -0.4}, "Bi 6s": {"electrons_per_atom": 1.6, "centre_eV": -11.81, "lower_mark_eV": -12.3, "upper_mark_eV": -10.4}, "Bi 6p": {"electrons_per_atom": 3.6, "centre_eV": -3.62, "lower_mark_eV": -5.1, "upper_mark_eV": -2.0}}, "states_at_the_fermi_level_per_eV_per_atom": 0.6, "mean_states_per_eV_per_atom_in_ranges_from_the_fermi_level": {"−1.5 to 0 eV": 0.98, "−0.3 to 0 eV": 0.77, "0 to 0.3 eV": 0.63, "0 to 1.5 eV": 0.76}, "shares_at_the_fermi_level_percent": {"Zr 4d": 82, "V 3d": 6, "Bi 6p": 4, "the rest": 7}, "states_at_the_fermi_level_per_eV_per_atom_of_its_element": {"Zr 4d": 0.78, "V 3d": 0.57, "Bi 6s": 0.008, "Bi 6p": 0.083}}, "structure": {"cell": {"a": 11.389, "c": 5.672}, "sites": [["Zr", "4c", 0, 0.5, 0], ["Zr", "16k", 0.0759, 0.2165, 0.2363], ["V", "2a", 0, 0, 0], ["Bi", "2b", 0, 0, 0.5], ["Bi", "8j", 0.1639, 0.6639, 0.25]], "relaxed_in": "r²SCAN", "starting_structure": "a calculated one, made by putting other elements into a structure from the Materials Project or the Crystallography Open Database and relaxing it with the learned potential PET-OMat"}, "ground_state": {"method": "r²SCAN", "program": "our DFT code", "energy_above_hull_meV_per_atom": 0, "magnetic_order": "antiferromagnetic"}, "notes_on_the_results": {"notes": ["Within 1.5 eV of the Fermi level the density of states, per eV and atom and averaged over about 0.1 eV, is highest (1.27) at −0.90 eV. It stays above half of that from −1.83 to −0.03 eV, which reaches beyond those 1.5 eV. Within 1.5 eV of the Fermi level it is lowest (0.58) at +0.10 eV."]}, "run_times": {"this_property": ["Our DFT code, r²SCAN single point with density of states (32 atoms, 100 k-points, 448-point k-mesh for the density of states, spin-polarised): 12 min on 16 vCPUs (AMD EPYC)."]}}